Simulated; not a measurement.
{"formula": "LiTbSe2", "space_group": "R-3m", "property": "relaxed structure and formation energy", "method": {"name": "r²SCAN", "program": "our DFT code", "known_error": "On compounds of trivalent lanthanides with 4f in the core in our tests, it missed measured volumes by 1.5% and five formation enthalpies by 0.1 eV per atom on average. Its competing phases and elements may have used one too. Put on one zero, their energies agreed within 0.13 meV per atom in nine of ten, but about one magnetic run in fifty ended in another state."}, "notes": ["A learned potential took the relaxation's first steps, and DFT finished it. No distortion of lower symmetry was looked for, except any that an order of spins or orbitals brings, so the crystal may be unstable against one.", "The hull is built from a list of measured and predicted phases of these elements, in the same method. Most of those were relaxed by a learned potential and then loosely by DFT, which in a few left the potential's cell as it was.", "Tb is calculated as trivalent, with its 4f electrons held in the core, so their moment and levels are left out. Its PAW file is pslibrary's, regenerated with an added f projector that was set by agreement with VASP.", "The gap in r²SCAN is typically 20 to 30% too narrow, by our tests."], "values": {"formation_energy_eV_per_atom": -1.957, "energy_above_hull_meV_per_atom": 0, "band_gap_eV": 1.91, "gap_is_direct": false, "least_direct_gap_eV": 3.03, "density_g_per_cm3": 5.76, "volume_Å3_per_atom": 23.34, "magnetic_order_without_4f_moments": "none", "dimensions_of_bonding": 3, "is_polar": false, "nearest_neighbours_Å": {"Li–Se": 2.85, "Tb–Se": 2.87}, "neighbours": {"Li": "6 Se at 2.85 Å [LiSe₆ octahedron]", "Tb": "6 Se at 2.87 Å [TbSe₆ octahedron]", "Se": "3 Li at 2.85 Å and 3 Tb at 2.87 Å"}, "lowest_mixture_of_other_formulas": [{"formula": "Tb2Se3", "space_group": "Fddd", "share_of_atoms": 0.625, "formation_energy_eV_per_atom": -2.194, "structure_is_by_analogy": true}, {"formula": "Li2Se", "space_group": "Fm-3m", "share_of_atoms": 0.375, "formation_energy_eV_per_atom": -1.429, "structure_is_from": "the Materials Project"}], "energy_above_that_mixture_meV_per_atom": -50}, "structure": {"cell": {"a": 4.074, "c": 19.484}, "sites": [["Li", "3a", 0, 0, 0], ["Tb", "3b", 0, 0, 0.5], ["Se", "6c", 0, 0, 0.2507]], "relaxed_in": "r²SCAN", "before_relaxation": {"source": "a calculated one from the Materials Project", "space_group": "R-3m", "cell": {"a": 4.071, "c": 19.405}, "sites": [["Li", "3a", 0, 0, 0], ["Tb", "3b", 0, 0, 0.5], ["Se", "6c", 0, 0, 0.2511]]}}, "notes_on_the_results": {"notes": ["The formation energy is relative to bcc Li, hcp Tb (with weak ferromagnetic 5d moments in r²SCAN; another order or stacking of that metal may lie slightly lower) and trigonal Se.", "Learned potentials relaxed some other structures of this formula and put them higher, and DFT didn't calculate them, so one may still be lower. The nearest are in space groups I4_1/amd and P4/mmm, and are estimated to lie about 15 and 85 meV per atom higher.", "The relaxed crystal is itself among the listed phases, one from the Materials Project, and the Materials Project or the COD lists a sample in its space group.", "Formation energies here have false steps from one lanthanide to the next. The energy above the hull mostly cancels these steps. These calculations overstate the lanthanides' contraction. In our r²SCAN tests against measured cells, insulators' volumes were typically 2% too large with Pr or Nd and 1 to 2% too small with Dy to Tm, against 0.5% too large with Y, La or Lu.", "No moments survive from a start with parallel spins.", "The band gap is indirect, from Γ to the zone-boundary point k = (0, 0.5, 1). The least direct gap lies at the zone-boundary point k = (0, 0.5, 1). Here k is in the reciprocal axes of the conventional cell."]}, "run_times": {"relaxation_and_ground_state": ["The learned potential PET-OMat, first guess at the structure, which DFT may not use (4 atoms): 11 s on 4 vCPUs (Intel Xeon).", "Our DFT code, r²SCAN single point, 2 runs (4 atoms): 3 s (108 k-points, spin-polarised) and 6 s (500 k-points) on 4 vCPUs.", "Our DFT code, r²SCAN relaxation (4 atoms, 108 k-points, 5 steps): 4 s on 4 vCPUs (Intel Xeon 6975P-C).", "Our DFT code, r²SCAN single point with band energies, 3 runs (4 atoms, 108 k-points): from 3 s (bands at 15 k-points) to 7 s (bands at 20 k-points) on 4 vCPUs, summing to 16 s.", "Together these used 2.7 vCPU-minutes."]}}